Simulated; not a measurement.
{"property": "hyperfine couplings of a paramagnetic defect, as ESR and ENDOR would see them", "host": "rock-salt MgO", "formula": "MgO", "defect": "B on a site of Mg next to a vacancy of Mg", "symbol": "B_Mg–v_Mg", "charge": 2, "spin_S": "1/2", "method": "Every coupling is calculated by DFT, and not measured, in the plane-wave PAW program VASP 6.6.1 (a patched build), with the tensors as in Szász, Hornos, Marsman and Gali (Phys. Rev. B 88, 075202). Each is under its method's name: the screened hybrid HSE06; DD-PBE0, an unscreened hybrid with a share of 1/ε∞ = 0.333 of exact exchange (with ε∞ from r²SCAN in our DFT code); the meta-GGA r²SCAN; or the GGA PBEsol. With less exact exchange a trapped carrier tends to spread further. The cell has 160 sites, on r²SCAN's lattice from our DFT code, with the Γ point alone, a cutoff of 405 eV and the PAW files B, Mg_pv and O. The starting structure and the spin came from an earlier search over sites, shapes and spins, in r²SCAN and HSE06 in our DFT code. Further HSE06 relaxations in that program led to a lower state, which is the one used here. HSE06 relaxed it at that spin, aiming at forces under 0.05 eV/Å. Each method was then made self-consistent at that one structure and spin, from HSE06's orbitals. The contact term includes VASP's perturbative term for the core's polarisation at B and O, which VASP finds with a GGA's potential in every method. It leaves out the frozen core's polarisation at Mg. The calculation is scalar-relativistic, with no spin–orbit coupling, and so has no g shift and no orbital term. It has no vibrations either. Nuclear spins, moments and abundances are from EasySpin's table, after Stone (IAEA INDC(NDS)-0658 and 0650).", "lab_check": "For nuclei other than transition-metal guests' own, the method passed its check against 73 measured couplings of 45 centres: HSE06's median error in a coupling's size was 7%, with 65 within 30%. DD-PBE0's was 7%, r²SCAN's 10% and PBEsol's 19%. HSE06's median error in 16 measured quadrupole couplings' sizes was 8%, and 58 of 71 centres had the point group of their source's model. Signs weren't checked, and many of the measured values were read from abstracts or from others' tables. Another 8 measured centres have no finished calculation.", "known_error": "In tests in HSE06 on a few centres, the largest coupling of the atom with the most spin changed by up to 7% in a cell twice as large (5 centres, in SiC, AlN, Si₃N₄ and HfO₂), by up to 3% with a higher cutoff and finer grids (9 centres), and by under 1% when relaxed further (10). In the first two of those tests, weaker couplings changed by up to 11% and 6%. All of those were at the Γ point. For five more centres in smaller cells of InGaZnO₄, In₂O₃ and ZnO, three of them at a mean-value point, the higher cutoff and finer grids changed none by over 4%. In narrower gaps the spin reaches further, and the errors are larger: for Se⁺ in Si, in PBEsol, 512 sites on a mesh changed the nearest Si's coupling by about 20%, and a weaker one by over a factor of two. Each PAW file was tested on a few small radicals or free ions, against all-electron X2C in PySCF in the same functional, with the coupling's operator by our own code. Each isotope below has VASP's error in a for the worst test with s-like spin, and for the worst with pure p or d spin, whose a comes from polarisation alone, where there was such a test. Those errors are percentages of the all-electron HSE06 value, and a positive one lies on the side away from zero. With p or d spin, much of r²SCAN's and PBEsol's difference from HSE06 in a is this error in the core's treatment, so b and the atoms' spins compare the functionals more fairly. The field gradients weren't tested in that way. Quadrupole couplings of B, Zn, Ga, Ge and In may be somewhat off. Searching 61 defects again, with three times the random moves, found a lower state at 7 of their 183 stable charges (4%).", "definitions": "Couplings are for H = S·A·I, with the state's whole spin S, and include the sign of the isotope's magnetic moment. The isotropic part a is the contact term. The axial part b is half of the dipolar principal value of largest size, so an axial tensor has a + 2b along its axis and a − b across it. At g = 2, 28.0 MHz splits a line by 1 mT. Vzz is the electric field gradient's principal value of largest size, and η is |Vxx − Vyy|/|Vzz|. In the methods other than HSE06, b and Vzz are from the principal values whose axes lie nearest to HSE06's. An atom's spin is the net spin, in electrons, of all the space that is nearer to it than to any other atom, so a vacancy's is shared among its neighbours. The parts by angular momentum are those within its PAW sphere, which misses much of a diffuse orbital and can take in some of a neighbour's. Places are in Å from the defect's middle. They and the axes are in the Cartesian frame of the primitive cell below. A small v is a vacancy.", "structure_in_HSE06": {"in_words": "One O lies 0.86 Å from a 6-fold site of Mg, with 1 O at 1.44 Å, 1 B at 1.55 Å and 1 Mg at 2.32 Å. One B lies 0.73 Å from a 6-fold site of Mg, with 4 O at 1.44 to 1.55 Å and 3 Mg at 2.49 to 2.56 Å. A 6-fold site of O is empty, 1.69 Å from the O and 2.59 Å from the B. A 6-fold site of Mg is empty, 2.88 Å from the O and 3.01 Å from the B. The two empty sites are 2.10 Å apart. Those two atoms are 1.55 Å apart. A host's atom between the sites, with an empty site beside it, has sometimes just swung aside, with its bonds whole.", "atoms_as_element_x_y_z_spin": ["O 0.53 0.83 0.55 0.27", "B 1.50 0.09 -0.41 -0.01", "O 1.03 0.63 1.89 0.03", "O 1.30 -1.31 -0.13 0.02", "O 1.09 0.50 -1.77 0.00", "O 2.90 0.53 -0.11 0.00", "O 1.09 2.83 -0.05 0.61", "Mg -1.01 0.50 -2.28 0.00", "O -0.99 -1.46 2.15 0.00", "O -1.00 -3.74 -0.07 0.00", "O -0.99 -1.49 -2.29 0.00", "O -3.25 -1.48 -0.06 0.00", "Mg -1.09 0.53 2.18 0.00", "Mg -1.02 2.85 -0.04 0.00", "Mg -3.31 0.52 -0.07 0.00", "Mg 3.29 -1.61 -0.07 0.00", "Mg 1.03 -1.60 -2.19 0.00", "Mg 1.09 2.80 2.08 0.00", "Mg 3.24 0.57 -2.22 0.00", "O -0.99 2.64 2.00 0.00", "O -0.97 2.59 -2.07 0.00", "Mg 1.03 -1.57 1.99 0.00", "Mg -3.05 -1.52 -2.10 0.00", "Mg -3.05 -3.55 -0.07 0.00", "Mg -1.02 -3.56 1.96 0.00", "Mg -3.06 -1.53 1.97 0.00"]}, "spin_on_all_atoms_by_element": {"HSE06": {"B": -0.01, "Mg": 0.0, "O": 1.01}, "DD-PBE0": {"B": -0.01, "Mg": 0.0, "O": 1.01}, "r²SCAN": {"B": -0.01, "Mg": 0.0, "O": 1.01}, "PBEsol": {"B": 0.0, "Mg": 0.01, "O": 1.0}}, "isotopes": {"¹⁷O": {"I": "5/2", "γ/2π_MHz/T": -5.774, "Q_barn": -0.0256, "natural_abundance_percent": 0.038, "tests_on_radicals": {"with s-like spin": {"all_electron_a_in_HSE06_MHz": -275, "VASP's_error_percent": {"HSE06": 3, "r²SCAN": 15, "PBEsol": 6}}, "with pure p spin": {"all_electron_a_in_HSE06_MHz": -58.8, "VASP's_error_percent": {"HSE06": 5, "r²SCAN": 69, "PBEsol": 19}}, "VASP's_error_in_b_in_HSE06_percent": 2}}, "¹¹B": {"I": "3/2", "γ/2π_MHz/T": 13.663, "Q_barn": 0.04059, "natural_abundance_percent": 80.1, "tests_on_radicals": {"with s-like spin": {"all_electron_a_in_HSE06_MHz": 375, "VASP's_error_percent": {"HSE06": 1, "r²SCAN": 2, "PBEsol": 4}}, "with pure p spin": {"all_electron_a_in_HSE06_MHz": -22.0, "VASP's_error_percent": {"HSE06": 99, "r²SCAN": -81, "PBEsol": 5}}, "VASP's_error_in_b_in_HSE06_percent": 2}}, "²⁵Mg": {"I": "5/2", "γ/2π_MHz/T": -2.608, "Q_barn": 0.199, "natural_abundance_percent": 10.0, "tests_on_radicals": {"with s-like spin": {"all_electron_a_in_HSE06_MHz": -177, "VASP's_error_percent": {"HSE06": 0, "r²SCAN": -6, "PBEsol": 0}}, "VASP's_error_in_b_in_HSE06_percent": 1}}}, "about_the_shells": "No symmetry was imposed on the runs. The approximate point group has those of the crystal's operations that keep the nearby atoms within 0.07 Å (0.2 Å in a flexible network, if its bonds match), and the main spins and their couplings within 15%, in HSE06 or on a mesh if one was run. Spins and tensors are averaged over it, since the supercell and its k-point often have less symmetry than the defect. Where they split like nuclei by more than that, the group found is too low. A shell is the nuclei of one element that lie about as far from the defect's middle and whose principal values match within about 5% of the largest, by symmetry or by chance. Its values are their mean, and its place, neighbours and axis are those of one of them. Only the defect's own atoms, those with the most spin and the most strongly coupled are given, and none that lies nearly as close to the defect's image in the next cell. The values are for one frozen structure, whose spin can be gathered on fewer atoms than ESR finds. A real centre that hops or tunnels between like distortions shows their average, and one on another of the host's sites may differ.", "approximate_point_group": "C1", "shells": [{"nucleus": "¹⁷O", "count": 1, "role": "the defect's own", "place_Å": "0.53 0.83 0.55", "from_the_nearest_atom_with_the_most_spin_Å": 2.16, "neighbours": "1 O at 1.44 Å, 1 B at 1.55 Å and 1 Mg at 2.32 Å", "spin_on_each_atom": {"HSE06": 0.273, "DD-PBE0": 0.252, "r²SCAN": 0.284, "PBEsol": 0.285}, "spin_in_its_sphere_in_HSE06": {"s": 0.012, "p": 0.25}, "isotropic_a_MHz": {"HSE06": -86.1, "DD-PBE0": -92.9, "r²SCAN": -88.0, "PBEsol": -60.4}, "core's_part_of_a_in_HSE06_MHz": 43.9, "axial_b_MHz": {"HSE06": -51.0, "DD-PBE0": -47.5, "r²SCAN": -52.9, "PBEsol": -51.4}, "principal_values_in_HSE06_MHz": [-188, -36.1, -34.0], "axis_of_b_in_HSE06": "0.29 0.95 -0.05", "quadrupole_coupling_eQVzz/h_MHz": {"HSE06": -16.0, "DD-PBE0": -16.4, "r²SCAN": -16.0, "PBEsol": -15.3}, "η_in_HSE06": 0.18}, {"nucleus": "¹¹B", "count": 1, "role": "the defect's own", "place_Å": "1.50 0.09 -0.41", "from_the_nearest_atom_with_the_most_spin_Å": 2.79, "neighbours": "4 O at 1.44 to 1.55 Å and 3 Mg at 2.49 to 2.56 Å", "spin_on_each_atom": {"HSE06": -0.005, "DD-PBE0": -0.005, "r²SCAN": -0.006, "PBEsol": -0.003}, "spin_in_its_sphere_in_HSE06": {"s": -0.001, "p": -0.004}, "isotropic_a_MHz": {"HSE06": -6.43, "DD-PBE0": -6.28, "r²SCAN": -8.1, "PBEsol": -5.8}, "core's_part_of_a_in_HSE06_MHz": 0.59, "axial_b_MHz": {"HSE06": 1.51, "DD-PBE0": 1.46, "r²SCAN": 1.44, "PBEsol": 1.45}, "principal_values_in_HSE06_MHz": [-8.61, -7.28, -3.42], "axis_of_b_in_HSE06": "-0.49 0.73 0.48", "quadrupole_coupling_eQVzz/h_MHz": {"HSE06": 1.21, "DD-PBE0": 1.22, "r²SCAN": 1.19, "PBEsol": 1.09}, "η_in_HSE06": 0.51}, {"nucleus": "¹⁷O", "count": 1, "role": "the one with the most spin in HSE06", "place_Å": "1.09 2.83 -0.05", "neighbours": "5 Mg at 2.11 to 2.13 Å and 1 O at 2.16 Å", "spin_on_each_atom": {"HSE06": 0.613, "DD-PBE0": 0.661, "r²SCAN": 0.539, "PBEsol": 0.463}, "spin_in_its_sphere_in_HSE06": {"s": 0.013, "p": 0.514}, "isotropic_a_MHz": {"HSE06": -69.2, "DD-PBE0": -76.7, "r²SCAN": -94.1, "PBEsol": -44.5}, "core's_part_of_a_in_HSE06_MHz": 81.7, "axial_b_MHz": {"HSE06": -97.0, "DD-PBE0": -104, "r²SCAN": -86.2, "PBEsol": -72.1}, "principal_values_in_HSE06_MHz": [-263, 27.9, 27.8], "axis_of_b_in_HSE06": "0.22 0.95 -0.23", "quadrupole_coupling_eQVzz/h_MHz": {"HSE06": -10.9, "DD-PBE0": -12.0, "r²SCAN": -9.3, "PBEsol": -7.51}, "η_in_HSE06": 0.01}, {"nucleus": "¹⁷O", "count": 1, "place_Å": "1.03 0.63 1.89", "from_the_nearest_atom_with_the_most_spin_Å": 2.94, "neighbours": "1 O at 1.44 Å and 5 Mg at 2.14 to 2.41 Å", "spin_on_each_atom": {"HSE06": 0.029, "DD-PBE0": 0.019, "r²SCAN": 0.042, "PBEsol": 0.054}, "spin_in_its_sphere_in_HSE06": {"s": 0.001, "p": 0.022}, "isotropic_a_MHz": {"HSE06": -5.58, "DD-PBE0": -5.3, "r²SCAN": -8.53, "PBEsol": -4.96}, "core's_part_of_a_in_HSE06_MHz": 4.11, "axial_b_MHz": {"HSE06": -8.94, "DD-PBE0": -7.63, "r²SCAN": -10.8, "PBEsol": -11.6}, "principal_values_in_HSE06_MHz": [-23.5, 6.25, 0.47], "axis_of_b_in_HSE06": "0.20 0.93 -0.29", "quadrupole_coupling_eQVzz/h_MHz": {"HSE06": -19.2, "DD-PBE0": -19.5, "r²SCAN": -18.9, "PBEsol": -17.9}, "η_in_HSE06": 0.07}, {"nucleus": "¹⁷O", "count": 1, "place_Å": "1.08 4.78 -2.14", "from_the_nearest_atom_with_the_most_spin_Å": 2.85, "neighbours": "6 Mg at 2.09 to 2.14 Å", "spin_on_each_atom": {"HSE06": 0.026, "DD-PBE0": 0.024, "r²SCAN": 0.034, "PBEsol": 0.039}, "spin_in_its_sphere_in_HSE06": {"s": 0.001, "p": 0.024}, "isotropic_a_MHz": {"HSE06": -3.28, "DD-PBE0": -3.77, "r²SCAN": -4.91, "PBEsol": -2.04}, "core's_part_of_a_in_HSE06_MHz": 3.9, "axial_b_MHz": {"HSE06": -4.85, "DD-PBE0": -4.46, "r²SCAN": -5.95, "PBEsol": -6.35}, "principal_values_in_HSE06_MHz": [-13.0, 1.58, 1.56], "axis_of_b_in_HSE06": "0.00 -0.66 0.75", "quadrupole_coupling_eQVzz/h_MHz": {"HSE06": -0.46, "DD-PBE0": -0.44, "r²SCAN": -0.54, "PBEsol": -0.57}, "η_in_HSE06": 0.51}, {"nucleus": "¹⁷O", "count": 1, "place_Å": "3.17 4.79 -0.06", "from_the_nearest_atom_with_the_most_spin_Å": 2.86, "neighbours": "6 Mg at 2.08 to 2.13 Å", "spin_on_each_atom": {"HSE06": 0.025, "DD-PBE0": 0.023, "r²SCAN": 0.032, "PBEsol": 0.036}, "spin_in_its_sphere_in_HSE06": {"s": 0.001, "p": 0.023}, "isotropic_a_MHz": {"HSE06": -2.99, "DD-PBE0": -3.48, "r²SCAN": -4.47, "PBEsol": -1.71}, "core's_part_of_a_in_HSE06_MHz": 3.73, "axial_b_MHz": {"HSE06": -4.66, "DD-PBE0": -4.31, "r²SCAN": -5.65, "PBEsol": -5.88}, "principal_values_in_HSE06_MHz": [-12.3, 1.68, 1.66], "axis_of_b_in_HSE06": "0.75 0.66 0.02", "quadrupole_coupling_eQVzz/h_MHz": {"HSE06": -0.41, "DD-PBE0": -0.4, "r²SCAN": -0.47, "PBEsol": -0.47}, "η_in_HSE06": 0.63}, {"nucleus": "¹⁷O", "count": 1, "place_Å": "1.30 -1.31 -0.13", "from_the_nearest_atom_with_the_most_spin_Å": 4.15, "neighbours": "1 B at 1.44 Å and 4 Mg at 2.01 to 2.38 Å", "spin_on_each_atom": {"HSE06": 0.018, "DD-PBE0": 0.014, "r²SCAN": 0.028, "PBEsol": 0.034}, "spin_in_its_sphere_in_HSE06": {"s": 0.001, "p": 0.017}, "isotropic_a_MHz": {"HSE06": -3.79, "DD-PBE0": -3.58, "r²SCAN": -5.64, "PBEsol": -3.8}, "core's_part_of_a_in_HSE06_MHz": 2.71, "axial_b_MHz": {"HSE06": -3.44, "DD-PBE0": -2.68, "r²SCAN": -5.01, "PBEsol": -5.73}, "principal_values_in_HSE06_MHz": [-10.7, -0.4, -0.28], "axis_of_b_in_HSE06": "-0.59 0.76 0.29", "quadrupole_coupling_eQVzz/h_MHz": {"HSE06": -4.84, "DD-PBE0": -4.9, "r²SCAN": -4.74, "PBEsol": -4.49}, "η_in_HSE06": 0.45}, {"nucleus": "²⁵Mg", "count": 1, "place_Å": "1.09 4.94 -0.05", "from_the_nearest_atom_with_the_most_spin_Å": 2.11, "neighbours": "6 O at 1.99 to 2.11 Å", "spin_on_each_atom": {"HSE06": 0.012, "DD-PBE0": 0.013, "r²SCAN": 0.011, "PBEsol": 0.011}, "spin_in_its_sphere_in_HSE06": {"s": -0.001, "p": 0.003, "d": 0.003}, "isotropic_a_MHz": {"HSE06": 1.73, "DD-PBE0": 1.54, "r²SCAN": 1.65, "PBEsol": 0.84}, "axial_b_MHz": {"HSE06": -1.06, "DD-PBE0": -1.14, "r²SCAN": -0.96, "PBEsol": -0.81}, "principal_values_in_HSE06_MHz": [2.79, 2.79, -0.4], "axis_of_b_in_HSE06": "0.02 1.00 -0.02", "quadrupole_coupling_eQVzz/h_MHz": {"HSE06": 1.13, "DD-PBE0": 1.68, "r²SCAN": 0.8, "PBEsol": -1.19}, "η_in_HSE06": 0.52}], "agreement_between_methods": {"about": "Each is against HSE06. The overlap is 1 − Σ|s − s′|/Σ(|s| + |s′|) over all atoms, and is 1 where their spins are the same. The counts and the mean are over the shells above that have a principal value of 5 MHz or more in HSE06, and the mean is of the changes' sizes, in the principal value whose axis lies nearest to that of HSE06's largest.", "DD-PBE0": {"overlap_of_the_atoms'_spins": 0.95, "shells_with_the_same_sign_of_a": "7 of 7", "same_strongest_shell": true, "mean_change_in_the_largest_principal_value_percent": 6}, "r²SCAN": {"overlap_of_the_atoms'_spins": 0.93, "shells_with_the_same_sign_of_a": "7 of 7", "same_strongest_shell": true, "mean_change_in_the_largest_principal_value_percent": 22}, "PBEsol": {"overlap_of_the_atoms'_spins": 0.85, "shells_with_the_same_sign_of_a": "7 of 7", "same_strongest_shell": true, "mean_change_in_the_largest_principal_value_percent": 19}}, "host_crystal": {"space_group": "Fm-3m", "primitive_cell_Å": ["2.1019 -2.1019 0.0000", "-2.1019 0.0000 -2.1019", "2.1019 2.1019 0.0000"], "supercell_matrix": [[1, 4, 5], [-1, -2, 3], [3, -2, -1]], "nearest_image_Å": 12.6}, "run_times": ["a rough start in PBEsol or PBEsol+U, an HSE06 relaxation, and the couplings in HSE06 and then in the three other methods, in VASP (159 atoms): 4,548 s on 16 vCPUs (AMD EPYC)."]}